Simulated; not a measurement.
{"defect": "a dangling bond on Si, backed by three O", "passivant": "As in place of the Si", "place": "3.1 Å into the amorphous SiO₂ from interface 1, Si(001) under SiO₂", "stack": "SiO₂ on Si(001)", "series": ["one dangling bond's passivants (at H139, a dangling bond on Si, backed by three O) in a stack of SiO₂ on Si(001), by the passivant", "As in place of the Si on the dangling bonds in a stack of SiO₂ on Si(001)"], "model": "The clean cell has 258 atoms and is 12.2 × 12.2 Å in the plane. It repeats 18 Å of Si and 12 Å of amorphous SiO₂, with no vacuum. In the plane the Si has r²SCAN's lattice constant (a = 5.444 Å). The film is one small, fully bonded network of about 2.3 g/cm³, which stands in for the glass. The channel's atoms with one, two and three bonds to O number 2, 6 and 2 at interface 1, and 4, 5 and 2 at interface 2. The cell is one of 48 networks that were annealed by switching bonds under a model of springs, with six H atoms on chosen sorts of site. The learned potential PET-MAD relaxed the lowest, and r²SCAN chose among eight for a low energy, a clean gap, a small field in the channel and a usual density. The cell was aged until 47 anneals and pushes with PET-MAD proposed nothing that r²SCAN put 0.01 eV lower. r²SCAN then relaxed its atoms and its period. A real interface has many local structures, and this is only one.", "method": "Plane-wave PAW DFT in our DFT code, with waves that fade out about a cutoff of 510 eV and end at 561, the one k-point (¼, ¼, ¼) and 0.01 eV of Gaussian smearing. The meta-GGA r²SCAN and the screened hybrid HSE06 each relaxed all the atoms, at a fixed lattice. The learned potential PET-MAD, which knows no charge, relaxed 12 starts of the bare defect and 13 with the passivant, and proposed their forms. Rough neutral single points, and then the relaxed states' orbitals, suggested which charges could be stable with the Fermi level between about -1.6 and 2.7 eV on HSE06's scale below. No charge past ±4 was tried, nor past ±2 in a cell that differs from the clean one only by an O atom or an added H. r²SCAN relaxed the likeliest forms, and any that were built by rule, with the charge +1, 0 or −1 when bare and 0 or −2 with the passivant. HSE06 relaxed the lowest of them, and further starts. Each charge's lowest state was then solved again with a free spin and a search for lower electronic states. A charge counts only if it stays at the defect, and its periodic images are removed by this study's own solution of Komsa and Pasquarello's model for layered dielectrics. The single points are only of the charges that HSE06 holds. So small a cell can't show a shallow level. A layer's band edges are calculated apart, in the same functional on a k-mesh, and lined up by the potential at its inner atoms. They are the bulk material's, and lack a thin layer's confinement, though a monolayer's are those of the lone sheet. A crystal's have r²SCAN's shift from spin–orbit coupling, which nothing else has, and a glass's lie in the tails of its bands. No energy has vibrations or temperature.", "known_errors": "Against 10 measured activation energies of H₂'s reaction with dangling bonds and of the H's loss, with zero-point terms, HSE06 was 0.35 eV off on average (16% of their size). That missed our marks, but beat predicting no change between like cases. The others' mean misses were: HISS 0.36 eV (17%), r²SCAN 0.39 eV (18%). At the Si and Ge of a channel, its barriers counted from H₂ in the gas were on average 0.33 eV too low (21%), and its energies to free an H atom 0.48 eV too high (18%). Some of the measured barriers count from H₂ dissolved in the oxide, which could move that first error by 0.1 eV (6%) either way. Those are all in Si, SiGe, SiC or SiO₂, and no other material's, passivant's or step's energy was checked. r²SCAN's anharmonic X–H stretches were on average 2.6% from 12 measured ones, some of them on free surfaces. That failed our check, as it did no better between like cases than predicting no change. Against 10 measured levels of dangling bonds at Si and SiC under SiO₂, HSE06 was 0.58 eV off on average (28% of the gap). That failed our check, as it did no better between like cases than predicting no change. On Si its +1/0 levels were on average 0.31 eV too low (28%), and its 0/−1 levels 0.13 eV too high (12%). On SiC those of a C adatom over a second-layer C, which may not be the measured centre, were 2.01 eV too high (62%). Against 46 measured levels of main-group defects in bulk crystals, placed in the middle of such stacks' channels, HSE06 gave a value for 43, and was 0.13 eV off on average (7% of the gap). That missed our marks, but beat predicting no change between like cases. Against 24 measured levels of transition metals placed likewise, HSE06 was 0.18 eV off on average (13% of the gap). That passed our check. Against 9 measured levels in insulators, which are less surely assigned, HSE06 gave a value for 7, and was 0.54 eV off on average (8% of the insulator's calculated gap), mostly too low. That missed our marks, but beat predicting no change between like cases. Against 36 measured valence offsets at insulators, HSE06 was 0.73 eV off on average (36% of their size), mostly too low. That missed our marks, but beat predicting no change between like cases. HSE06's isotropic hyperfine couplings were a median of 22% from 9 measured ones. That missed our marks, but beat predicting no change between like cases. This stack's HSE06 barrier for holes from Si into amorphous SiO₂, as a mean over its interfaces, is 0.74 eV (17%) under the median of 4 laboratories' measurements. This stack's HSE06 barrier for electrons from the valence edge of Si into amorphous SiO₂, as a mean over its interfaces, is 0.49 eV (12%) under the median of 2 laboratories' measurements. A 4×4 k-mesh moved r²SCAN's formation energies of seven defects by up to 0.03 eV (about 1%) in a stack on Si that is 12 Å wide, and a Si vacancy's by 0.18 eV (about 5%) in one of 11 Å. The search for forms had one round unless the method says two, and it can miss a lower one, above all in a glass. After one round, a harder search put some charge over 0.1 eV lower in r²SCAN in 18 of 70 random defects, by 0.55 eV on average (19% of those formation energies) and up to 1.3. After two, a third round did so in 8 of 50 others, by 0.47 eV on average (23% of those formation energies) and up to 1.0. A state with fewer than two unpaired electrons had our DFT code's light search for lower electronic states, and its standard one lowered none of 180 such states. In 139 defects, VASP's r²SCAN levels on the same structures differed by 0.02 eV on average (0.8% of the first layer's HSE06 gap). In 73 cases drawn at random, a wider search from another seed found a passivated form over 0.1 eV lower in r²SCAN for 21, by up to 3.44 eV (74% of its binding energy). In 69 cases, VASP's r²SCAN binding energy on the same structures differed by 0.03 eV on average (0.5%).", "notes": ["Bare: The defect may have further levels in its own layer's wider gap, since a charge whose orbital lies in the bands of Si can't be kept on it here.", "Bare: At a level outside the gap of Si, one of the two charges would in time give its carrier to those bands. It stays at the defect here, since this thin cell's gap is wider or its own atoms hold it.", "With the passivant: Other charges were tried only in r²SCAN, which gave none that HSE06 took up. This cell can't show a shallow level.", "With the passivant: The defect may have further levels in its own layer's wider gap, since a charge whose orbital lies in the bands of Si can't be kept on it here."], "conventions": "Edges, levels and orbitals count from each functional's own valence edge of Si, where that layer comes nearest to the bare defect. A built-in field makes that edge vary with depth, which moves any energy that changes the charge. A binding energy is what it takes to remove the passivant, and a reaction energy is negative where passivation gives energy off. A solid element has its r²SCAN structure, with rVV10 for As, a dense k-mesh, and no spin unless it's Cr, Mn, Fe, Co or Ni. An energy at an edge or at mid-gap has the Fermi level there in Si, and each defect in its lowest held charge. Atoms keep their numbers in the clean stack, added ones follow those, and z runs across the layers. Each near atom is at its periodic image nearest the defect, so a bond may cross the cell's edge. An IAO charge is an atom's charge in our DFT code's intrinsic atomic orbitals.", "band_edges_eV": {"HSE06": {"Si": {"valence": 0.0, "conduction": 1.13}, "amorphous SiO₂": {"valence": -3.65, "conduction": 3.82}}, "HISS": {"Si": {"valence": 0.0, "conduction": 1.41}, "amorphous SiO₂": {"valence": -4.15, "conduction": 4.39}}, "TASK": {"Si": {"valence": 0.0, "conduction": 1.0}, "amorphous SiO₂": {"valence": -3.45, "conduction": 5.05}}, "r²SCAN": {"Si": {"valence": 0.0, "conduction": 0.76}, "amorphous SiO₂": {"valence": -3.07, "conduction": 3.3}}, "G₀W₀ from HSE06, in the bulk crystal, on HSE06's scale, with no like correction to the defect's levels": {"known_error": "G₀W₀'s edges aren't shown to be better than the hybrids'. It has no vertex terms or vibrations, its gap of Si is 1.41 eV, or 26% over the 1.12 measured at room temperature, and a start from r²SCAN made seven crystals' gaps 6 to 15% narrower.", "Si": {"valence": -0.55, "conduction": 0.86}}}, "reaction_energy_at_mid-gap_eV": {"exchanging atoms with grey As and Si": {"HSE06": 1.61, "HISS": 1.8, "r²SCAN": 1.77}}, "effect on the gap of Si": {"bare, it has a deep level in the gap; with the passivant, it is neutral across the gap": ["HSE06", "HISS"], "bare, it is neutral across the gap; with the passivant, it is neutral across the gap": ["r²SCAN"]}, "lowest_held_charges_as_the_Fermi_level_rises_through_that_gap": {"bare": {"HSE06": ["+1", "0"], "HISS": ["+1", "0"], "TASK": ["0"], "r²SCAN": ["0"]}, "passivated": {"HSE06": ["0"], "HISS": ["0"], "r²SCAN": ["0"]}}, "charge_transition_levels_eV": {"bare": {"+1/0": {"HSE06": 0.26, "HISS": 0.43, "TASK": -0.47, "r²SCAN": -0.15}, "0/−1": {"HSE06": 1.52, "HISS": 1.89, "TASK": 1.5, "r²SCAN": 1.3}}, "passivated": "No deep level was found."}, "agreement_of_the_functionals": {"all_give_the_reaction_with_the_elements_one_sign": true, "all_give_one_effect_on_the_gap": false}, "bare_at_mid-gap_in_HSE06": [{"charge": "0", "net_spin_moment_mu_B": 1, "atoms": [{"atom": "Si138", "bonds_angstrom": {"O241": 1.62, "O177": 1.626, "O176": 1.65}, "bond_angles_degrees": [107.8, 108.0, 110.8], "iao_charge": 1.4, "iao_charge_in_the_clean_stack": 1.56}], "largest_move_of_a_host_atom_angstrom": {"within 5 Å": 0.02, "beyond": 0.01}, "hirshfeld_spins": {"Si138": 0.72}, "hyperfine_couplings_MHz": [{"atom": "Si138", "isotope": "Si-29", "isotropic": -1276.7, "principal_values": [-1395.9, -1217.4, -1216.9]}, {"atom": "O241", "isotope": "O-17", "isotropic": -103.3, "principal_values": [-119.1, -96.1, -94.8]}, {"atom": "O177", "isotope": "O-17", "isotropic": -98.4, "principal_values": [-112.1, -92.1, -91.0]}, {"atom": "O176", "isotope": "O-17", "isotropic": -78.4, "principal_values": [-100.7, -67.8, -66.8]}], "localised_orbitals": [{"eV": -0.97, "spin": "up", "filling": 1.0, "share_on_the_near_atoms": 0.77, "largest_shares": {"Si138": 0.51, "O176": 0.08}}], "included_correction_for_periodic_images_eV": 0.0}], "passivated_in_HSE06": [{"charge": "0", "net_spin_moment_mu_B": 0, "atoms": [{"atom": "As259", "bonds_angstrom": {"O241": 1.754, "O177": 1.758, "O176": 1.805}, "bond_angles_degrees": [98.1, 98.1, 98.4], "iao_charge": 1.36}], "new_bonds_angstrom": {"O176–As259": 1.81, "O177–As259": 1.76, "O241–As259": 1.75}, "largest_move_of_a_host_atom_angstrom": {"within 5 Å": 0.11, "beyond": 0.03}, "included_correction_for_periodic_images_eV": 0.0, "near_atoms_angstrom": {"As259": [0.0, 0.0, 0.0], "O241": [1.06, -1.17, 0.77], "O177": [0.1, 1.27, 1.21], "O176": [1.18, 0.68, -1.18], "Si148": [1.44, 2.19, -1.78], "Si157": [1.15, 1.99, 2.21], "Si167": [2.08, -2.05, 1.64], "O207": [0.03, 3.03, -1.74], "H141": [-0.73, -3.44, 0.08], "O140": [-1.44, -3.26, 0.69], "O208": [2.67, 1.91, 1.62], "O256": [-1.88, 1.6, -2.78], "O247": [-2.38, 2.82, -0.55], "O182": [-0.83, -0.51, -3.67], "Si166": [-1.58, 2.94, -1.95], "O232": [2.47, 2.99, -0.81], "O258": [1.07, 1.29, 3.68]}}], "charges_tried_and_not_held_with_the_passivant": {"r²SCAN": {"−2": "an electron lay in the stack's own empty states, wholly or in part"}}, "run_times": ["r²SCAN relaxation in our DFT code, 9 runs (257 to 258 atoms): 66 to 312 s each on 16 vCPUs (AMD EPYC, Intel Xeon).", "search of the defect's forms with the learned potential PET-MAD, 2 runs (257 atoms): 223 to 600 s each on 16 vCPUs (AMD EPYC, Intel Xeon).", "r²SCAN single point with a search for lower states in our DFT code, 5 runs (257 to 258 atoms): 104 to 190 s each on 16 vCPUs (AMD EPYC, Intel Xeon).", "r²SCAN rough single points on the proposed forms in our DFT code, 4 runs (257 atoms): 17 to 81 s each on 16 vCPUs (AMD EPYC).", "HSE06 relaxation in our DFT code (258 atoms): 20 s on one H100.", "HSE06 single point with a search for lower states in our DFT code, 4 runs (257 to 258 atoms): 34 to 40 s each on one H200.", "HSE06 relaxation in our DFT code, 3 runs (257 atoms): 20 to 23 s each on one H200.", "HISS single point with a search for lower states in our DFT code, 4 runs (257 to 258 atoms): 52 to 60 s each on one H200.", "TASK single point with a search for lower states in our DFT code, 2 runs (257 atoms): 14 to 22 s each on one H200.", "TASK single point with a search for lower states in our DFT code, 2 runs (257 to 258 atoms): 103 to 149 s each on 16 vCPUs (AMD EPYC).", "HSE06 relaxation in our DFT code (257 atoms): 277 s on 16 vCPUs (AMD EPYC).", "HSE06 single point with a search for lower states in our DFT code (257 atoms): 1,454 s on 32 vCPUs (AMD EPYC 9755).", "HISS single point with a search for lower states in our DFT code (257 atoms): 1,166 s on 32 vCPUs (Intel Xeon)."]}